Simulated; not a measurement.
{"formula": "Y3Mg2Au3", "space_group": "P6_3/mcm", "property": "relaxed structure and formation energy", "method": {"name": "r²SCAN", "program": "our DFT code", "known_error": "On alloys and other crystals with few anions or none in our tests, it missed measured formation enthalpies by 0.05 eV per atom and volumes by 1.5% on average. Its competing phases and elements may have used any of our builds. Put on one zero, their energies agreed within 0.13 meV per atom in nine of ten, but about one magnetic run in fifty ended in another state."}, "notes": ["A learned potential took the relaxation's first steps, and DFT finished it. No distortion of lower symmetry was looked for, except any that an order of spins or orbitals brings, so the crystal may be unstable against one.", "The values with spin–orbit coupling rest on a further run, with no atom moved. All the others leave it out. In our tests on six compounds, our DFT code and VASP differed by 0.01 eV per atom on average in the coupling's effect on the formation energy.", "The hull is built from a list of measured and predicted phases of these elements, in the same method. Most of those were relaxed by a learned potential and then loosely by DFT, which in a few left the potential's cell as it was.", "In our tests the cohesive energies of 22 transition metals missed by 0.4 eV per atom on average, and a compound carries its elements' errors in proportion.", "The states at the Fermi level are averaged over about 0.1 eV.", "The formation energy is relative to hcp Y (ferromagnetic in r²SCAN, unlike the real metal; the moments lower that metal by about 40 meV per Y atom), hcp Mg and fcc Au.", "Our list of phases has no other structure of this formula, so none was compared."], "values": {"formation_energy_eV_per_atom": -0.766, "energy_above_hull_meV_per_atom": 27, "cohesive_energy_eV_per_atom": 4.02, "band_gap_eV": 0.0, "states_at_fermi_level_per_eV_per_atom": 0.66, "unenhanced_sommerfeld_coefficient_mJ_per_K2_per_mol_of_atoms": 1.55, "density_g_per_cm3": 8.12, "volume_Å3_per_atom": 23.18, "magnetic_order": "none", "formation_energy_with_spin_orbit_eV_per_atom": -0.798, "band_gap_with_spin_orbit_eV": 0.0, "states_at_fermi_level_with_spin_orbit_per_eV_per_atom": 0.61, "dimensions_of_bonding": 3, "is_polar": false, "nearest_neighbours_Å": {"Mg–Mg": 2.89, "Y–Au": 2.93}, "neighbours": {"Y": "5 Au (1 at 2.93, 2 at 2.96 and 2 at 3.06 Å), 4 Mg at 3.48 Å and 4 Y at 3.73 Å", "Mg": "2 Mg at 2.89 Å, 6 Au at 3.03 Å and 6 Y at 3.48 Å", "Au": "5 Y (1 at 2.93, 2 at 2.96 and 2 at 3.06 Å) and 4 Mg at 3.03 Å"}, "shortest_distances_of_other_pairs_Å": {"Au–Au": 3.49}, "lowest_mixture_of_other_formulas": [{"formula": "YMgAu", "space_group": "P-62m", "share_of_atoms": 0.75, "formation_energy_eV_per_atom": -0.738, "structure_is_from": "the Materials Project"}, {"formula": "YAu", "space_group": "Cmcm", "share_of_atoms": 0.25, "formation_energy_eV_per_atom": -0.957, "structure_is_from": "the Materials Project"}], "energy_above_that_mixture_meV_per_atom": 27}, "structure": {"cell": {"a": 8.6, "c": 5.789}, "sites": [["Y", "6g", 0.2727, 0, 0.25], ["Mg", "4d", "1/3", "2/3", 0], ["Au", "6g", 0.6132, 0, 0.25]], "relaxed_in": "r²SCAN", "before_relaxation": {"source": "a calculated one from the Alexandria database", "space_group": "P6_3/mcm", "cell": {"a": 8.608, "c": 5.815}, "sites": [["Y", "6g", 0.2632, 0, 0.25], ["Mg", "4d", "1/3", "2/3", 0], ["Au", "6g", 0.6087, 0, 0.25]]}}, "notes_on_the_results": {"notes": ["No lower state came from starting with parallel or opposed spins."]}, "run_times": {"relaxation_and_ground_state": ["The learned potential PET-MAD, first guess at the structure, which DFT may not use (16 atoms): 12 s on 4 vCPUs (AMD EPYC).", "Our DFT code, r²SCAN single point, 7 runs (16 atoms): from 21 s (96 k-points, light settings) to 80 s (96 k-points, spin-polarised, light settings) on 4 vCPUs, summing to 4.8 min.", "Our DFT code, r²SCAN single point, 4 runs (spin-polarised, light settings): from 16 s (16 atoms, 96 k-points) to 68 s (32 atoms, 48 k-points) on 16 vCPUs, summing to 2.5 min.", "Our DFT code, r²SCAN relaxation (16 atoms, 175 k-points, 4 steps): 9 s on 16 vCPUs (AMD EPYC).", "Our DFT code, r²SCAN single point with band energies (16 atoms, 175 k-points, bands at 78 k-points): 48 s on 16 vCPUs (Intel Xeon).", "Our DFT code, r²SCAN single point with density of states (16 atoms, 80 k-points, 640-point k-mesh for the density of states): 8 s on 16 vCPUs (AMD EPYC).", "Our DFT code, r²SCAN+SOC single point with density of states (16 atoms, 80 k-points, 640-point k-mesh for the density of states): 36 s on 16 vCPUs (AMD EPYC).", "Together these used 88 vCPU-minutes."]}}